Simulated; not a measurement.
{"formula": "LiGdPtSn", "space_group": "F-43m", "property": "band gap", "method": {"name": "HSE06, without phonons or spin–orbit coupling, but for the values that name the coupling", "program": "dft", "known_error": "In our tests on nine compounds of Pd, Pt or Ir without moments, none an oxide, fluoride or chloride, HSE06 missed the measured gap by 0.3 eV on average, either way."}, "notes": ["Whether the gap is direct is judged in the zone of the magnetic cell, which is twice as large as the crystal's primitive cell and folds its bands.", "That is with the moments along c, and is only an estimate, since a magnet's band edges may be other states in the two methods.", "The remaining notes are on the crystal's structure and ground state.", "r²SCAN can choose the wrong magnetic order, or give one to a crystal that really has none."], "structure": {"cell": {"a": 6.743}, "sites": [["Li", "4a", 0, 0, 0], ["Gd", "4c", 0.25, 0.25, 0.25], ["Pt", "4b", 0.5, 0.5, 0.5], ["Sn", "4d", 0.75, 0.75, 0.75]], "relaxed_in": "r²SCAN", "starting_structure": "a calculated one from the Open Quantum Materials Database"}, "values": {"band_gap_eV": 0.97, "gap_type": "indirect", "least_direct_gap_eV": 1.47, "band_gap_with_spin_orbit_eV": 1.0}, "ground_state": {"method": "r²SCAN", "program": "dft", "energy_above_hull_meV_per_atom": 0, "band_gap_eV": 0.82, "band_gap_with_spin_orbit_eV": 0.84, "magnetic_order": "antiferromagnetic"}, "notes_on_the_results": {"notes": ["The gap with spin–orbit coupling is HSE06's, plus the 0.03 eV that the coupling adds to the gap in r²SCAN on this structure."]}, "run_times": {"this_property": ["HSE06 single point with band energies (8 atoms, 49 k-points, bands at 8 k-points, spin-polarised): 56 s on 16 vCPUs (Intel Xeon).", "PBEsol+U single point (8 atoms, 25 k-points, spin-polarised): 7 s on 4 vCPUs (Intel Xeon).", "HSE06 single point (8 atoms, 49 k-points, spin-polarised): 29 s on 16 vCPUs (Intel Xeon).", "Together these used 23 vCPU-minutes."]}}